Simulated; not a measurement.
{"material": "amorphous Si₈₂H₁₈ at 2.229 g/cm³", "nominal_atomic_percent": {"H": 18.0, "Si": 82.0}, "how_its_cells_were_made": "Learned potentials (NEPs) cooled 6 melts of about 111 atoms (starting temperature 1900 to 2100 K) at 4.7 to 290 K/ps, at the stated density. Of several coolings of each, the amorphous one of lowest energy was annealed by the learned potential PET-MAD. The amorphous ones were 4 from NEP89 and 2 from the NEP fitted to PBEsol. VASP, in r²SCAN+rVV10 without spin, then relaxed each glass's atoms at 0 K. Springs hindered gas molecules from forming while it was hot. The density is an input. So fast a quench leaves far more dangling bonds than a real film has, and the composition may really crystallise or unmix.", "cell": "Number 4 of 6. One cell's values scatter about the glass's.", "atoms_in_the_cell": {"H": 20, "Si": 91}, "structure": {"method": "A learned potential's quench, last relaxed in r²SCAN+rVV10 by our DFT code.", "cubic_cell_side_angstrom": 12.427, "positions_angstrom": {"H": [[9.14, 11.93, 5.69], [1.1, 11.08, 6.79], [7.13, 1.65, 6.76], [6.0, 11.83, 5.08], [4.88, 1.33, 6.53], [11.62, 1.11, 5.65], [5.52, 12.39, 7.78], [1.54, 0.47, 6.08], [12.21, 8.4, 3.33], [10.71, 1.79, 3.01], [2.0, 8.25, 4.16], [7.63, 10.27, 5.57], [1.08, 3.57, 7.83], [12.24, 3.48, 9.72], [2.2, 1.5, 8.33], [11.42, 10.84, 5.59], [9.01, 1.8, 5.04], [10.14, 8.55, 5.55], [12.34, 0.38, 7.76], [3.75, 11.84, 5.48]], "Si": [[10.85, 7.23, 5.52], [0.36, 3.67, 2.52], [4.95, 7.5, 9.47], [6.47, 3.48, 2.62], [6.07, 11.37, 8.73], [0.87, 3.55, 6.35], [0.31, 10.21, 5.88], [5.32, 10.92, 0.26], [2.8, 2.5, 9.27], [10.17, 3.5, 0.22], [2.48, 10.22, 9.99], [7.1, 9.11, 4.79], [8.4, 11.18, 8.23], [0.91, 3.1, 10.68], [6.61, 0.08, 3.9], [11.93, 6.46, 12.36], [3.06, 5.34, 12.22], [6.1, 7.8, 6.33], [1.03, 8.27, 0.67], [8.89, 10.49, 10.51], [10.43, 4.73, 8.75], [4.42, 9.66, 8.71], [2.15, 5.31, 5.45], [5.14, 1.76, 3.38], [4.46, 7.18, 11.66], [4.01, 8.83, 6.59], [4.09, 4.11, 8.26], [4.19, 4.32, 5.96], [7.7, 2.96, 7.18], [2.3, 7.2, 6.8], [8.74, 8.21, 3.44], [3.88, 3.03, 0.14], [2.53, 12.19, 11.26], [3.22, 6.2, 8.67], [5.96, 5.71, 5.42], [11.55, 8.34, 8.81], [1.93, 1.7, 5.36], [6.66, 11.01, 2.12], [11.86, 6.32, 9.98], [4.2, 2.09, 5.44], [8.18, 0.91, 11.04], [0.01, 4.15, 0.24], [8.99, 5.13, 1.47], [8.81, 0.41, 4.55], [10.76, 3.15, 3.65], [3.36, 1.41, 1.88], [8.14, 6.44, 10.99], [12.34, 12.23, 2.23], [7.32, 3.07, 10.82], [8.05, 8.64, 11.62], [11.51, 0.11, 0.08], [6.82, 6.19, 9.18], [0.16, 8.1, 6.79], [8.61, 4.04, 3.46], [3.71, 10.46, 4.94], [8.0, 4.64, 5.61], [1.33, 10.35, 1.92], [2.51, 6.75, 1.66], [10.4, 6.93, 1.58], [7.96, 7.46, 7.69], [11.25, 2.55, 5.87], [9.88, 8.98, 0.57], [5.93, 8.57, 0.34], [1.33, 5.63, 3.32], [9.52, 1.21, 0.56], [9.22, 4.43, 10.72], [2.46, 8.33, 11.32], [3.16, 11.62, 0.99], [6.99, 7.3, 2.14], [9.48, 5.92, 6.86], [9.32, 9.07, 8.63], [7.0, 5.76, 0.4], [6.01, 12.35, 10.88], [9.92, 2.59, 7.83], [0.5, 0.85, 10.89], [4.12, 1.41, 10.82], [6.13, 3.63, 0.34], [6.34, 3.92, 8.86], [4.52, 7.67, 2.48], [0.11, 10.19, 9.74], [11.84, 12.32, 9.07], [9.97, 12.28, 2.62], [9.59, 0.59, 9.12], [1.76, 6.27, 10.4], [5.6, 5.69, 3.17], [11.05, 10.44, 11.58], [8.87, 10.24, 2.2], [11.8, 6.95, 3.43], [1.71, 9.72, 4.1], [5.3, 9.69, 3.49], [1.32, 1.59, 3.04]]}}, "density": {"method": "It's an input.", "g_per_cm3": 2.23}, "pressure": {"method": "The static pressure at that density, in r²SCAN+rVV10 by our DFT code.", "known_error": "It was within 1.5 GPa of VASP's in 19 films. It depends on the quench, and isn't a prediction of a deposited film's stress.", "gpa": 2.9}, "thermal_conductivity": {"method": "Calculated by the harmonic theory of Allen and Feldman, in r²SCAN+rVV10 without spin, by our plane-wave PAW DFT code. That relaxed the cell's atoms again at its volume, to 0.003 eV/Å, and found its force constants by perturbation theory, at 500 eV and the k-point (¼, ¼, ¼). They were interpolated to 4×4×4 wavevectors, with the long-ranged forces of the Born charges. A mode's diffusivity sums its couplings to the others by the heat flux, and we gave that sum's delta function a Gaussian's standard deviation of 1.2 meV, which is four spacings of the lower half of the modes. The modes have Bose–Einstein statistics, and the structure is frozen at every temperature. Anharmonicity, the long free paths of sound waves, any electrons' heat and a film's interfaces are left out.", "known_error": "It failed its check, and can read far too low. For 17 films of silicon nitride, silicon and carbon at room temperature, it gave a median 0.7 of the measured value, and 0.4 to 1.0 for eight in ten. It told them apart no better than one constant does. Hydrogenated silicon came out at a third of the measured value, and a bulk diamond-like carbon at under a tenth. Three carbon films read 0.8 to 1.5 at room temperature, and 0.4 to 0.9 at 100 K.", "cautions": ["Some of these results are doubtful; see the notes after them."], "at_300_k_w_per_m_k": 0.606, "along_x_y_and_z_at_300_k_w_per_m_k": [0.726, 0.556, 0.538], "by_temperature_w_per_m_k": {"100 K": 0.37, "150 K": 0.479, "200 K": 0.543, "250 K": 0.582, "300 K": 0.606, "400 K": 0.634, "500 K": 0.649, "600 K": 0.657}, "notes_on_the_results": {"cautions": ["In this cell, halving or doubling the Gaussian changes the value at 100 K by 13%."]}}, "dielectric_response": {"method": "Perturbation theory in r²SCAN+rVV10 by our DFT code, on a shifted 2×2×2 mesh, with the ions' part from the harmonic modes at Γ. One soft mode can dominate that part in a cell.", "known_error": "These weren't checked against measurements, and defect levels in a quenched cell's gap can inflate them. In 16 cells the electronic constant was a median 7% above that of a method in VASP, and the static one 11%.", "electronic_dielectric_constant": 14.4, "static_dielectric_constant": 15.8, "mean_born_charges_e": {"H": -0.68, "Si": 0.15}}, "run_times": ["r²SCAN+rVV10 relaxation, perturbation theory with a field and Allen–Feldman sums in our DFT code (111 atoms): 1,736 s on 16 vCPUs (AMD EPYC)."]}